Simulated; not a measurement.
{"formula": "ZrFeP", "space_group": "Pnma", "property": "electron–phonon coupling and superconductivity", "method": {"name": "An attempt at harmonic phonons and their coupling to the electrons by linear response in r²SCAN, without spin–orbit coupling, and then at the isotropic Eliashberg equations, with an assumed μ* of 0.13, the conventional value (arXiv:cond-mat/9604124), which we take at the phonons' root mean square energy", "program": "dft", "known_error": "In our tests on 39 superconductors it gave 0.3 to 5.5 times the measured transition temperature, and typically 1.3 times, on 20 its λ was typically 1.5 times the value inferred from experiment, and a few metals that hardly superconduct, or don't, got transitions of up to 12 K."}, "notes": ["The DFT code relaxed the crystal again in r²SCAN, where its volume is 5.1% smaller, its cell's proportions change by 13% and its atoms move by up to 0.16 Å. Linear response gave its harmonic phonons and their coupling to the electrons, on a mesh that stands for a supercell 11 Å wide. The electrons' smearing of 0.4 eV, with which the phonons were calculated, can hide a weak charge-density wave. For the sums over the Fermi surface, the phonons and their coupling were interpolated onto a much denser mesh.", "Spin fluctuations are left out, and if they are strong here they would lower the transition, or remove it.", "The remaining notes are on the crystal's structure and ground state.", "r²SCAN puts the magnetic metals Cr, Fe and Co too low in energy beside many of their compounds, so one that has been made can seem unstable, most of all where that element is among its competing phases.", "r²SCAN can give a metal moments that are too large, or that the real one lacks, and can choose the wrong order."], "caution": "Some of these results are doubtful; see the notes after them.", "values": {"electron_phonon_coupling_lambda": null, "superconducting_temperature_K": null}, "structure": {"cell": {"a": 6.412, "b": 3.598, "c": 7.571}, "sites": [["Zr", "4c", 0.0304, 0.25, 0.173], ["Fe", "4c", 0.1326, 0.25, 0.5625], ["P", "4c", 0.2699, 0.25, 0.8754]], "relaxed_in": "r²SCAN", "starting_structure": "a calculated one from the Materials Project"}, "ground_state": {"method": "r²SCAN", "program": "dft", "energy_above_hull_meV_per_atom": 22, "magnetic_order": "antiferromagnetic"}, "notes_on_the_results": {"notes": ["No value is given. The ground state has moments, which a run in PBEsol didn't keep, and this calculation is of the crystal without them.", "The run's numbers follow all the same. They may be far off.", "Coupling: λ = 0.53, with 0.73 states per eV per atom at r²SCAN's Fermi level. The density of states is averaged over much less than 0.1 eV, and a mean over that range differs from it. The phonons that couple have a logarithmic mean of 23.8 meV and a root mean square of 27.9 meV, so λ⟨ω²⟩ = 415 meV². That product goes inversely as the mass of the atoms that move, so it weighs light atoms most, and compares the strength of scattering only between crystals of like masses. The highest phonon is 53.2 meV.", "Phonons under 23.5 meV give half of λ. By wavevector, the 46% of the zone that couples most strongly gives half. The three lowest of the 36 branches give 19%. By the atoms that move, Zr gives 0.23, Fe gives 0.17 and P gives 0.13.", "Transition: the isotropic Eliashberg equations give 2.5 K with an assumed repulsion of μ* = 0.13 at the phonons' root mean square energy, 4.0 K with 0.10 and 1.4 K with 0.16. McMillan's formula gives 2.8 K, and Allen and Dynes's 2.8 K.", "The anisotropic equations, which let the gap vary over the Fermi surface as it can in a clean crystal, and follow the density of states away from the Fermi level, give 2.7 K. At a quarter of that temperature, the middle 90% of the states at the Fermi level have gaps of 0.33 to 0.46 meV, a spread of 31% of their mean.", "The coupling makes the electrons 1 + λ = 1.53 times as heavy, and with that their heat capacity over the temperature is γ = 7.93 mJ/(mol K²) per formula unit. The bands alone give a plasma energy of E = 2.7 eV and a Fermi speed of v = 0.23 × 10⁶ m/s, in the mean over directions. Without defects, the London penetration depth is then ħc√(1 + λ)/E = 91 nm. Mitrović's fit gives a superconducting gap of Δ = 0.377 meV for the isotropic transition, and so a coherence length of ħv/(πΔ(1 + λ)) = 82.5 nm.", "With an eighth of the points on the mesh for the Fermi surface, λ comes out within 1%, and the transition within 0.1 K. The full mesh's density of states is within 3% of the converged one. The phonons' own mesh wasn't refined. At q = (0, 0, 0.5), q = (0, 0.5, 0), q = (0, 0.5, 0.5), q = (0.5, 0, 0.5), q = (0.5, 0.5, 0) and q = (0.5, 0.5, 0.5) in the reciprocal axes of the cell that is given, where a distortion would double the primitive cell, the phonons are merely interpolated, so an instability there could be missed."]}, "run_times": {"this_property": ["r²SCAN single point, 2 runs (12 atoms): 11 s (60 k-points) and 44 s (540 k-points) on 4 vCPUs (Intel Xeon).", "r²SCAN relaxation, 2 runs (12 atoms): 11 s (224 k-points, 2 steps) and 13 s (240 k-points, 7 steps) on 16 vCPUs (Intel Xeon).", "r²SCAN DFPT electron–phonon coupling with its ground state, Boltzmann resistivity and Eliashberg equations (12 atoms, 324 k-points, 12-point q-mesh, 6,144-point fine k- and q-mesh): 47 min on 60 vCPUs (AMD EPYC).", "Together these used 47 vCPU-hours."]}}